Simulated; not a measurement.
{"formula": "K2Ag2F5", "space_group": "C2/m", "property": "relaxed structure and formation energy", "method": {"name": "r²SCAN", "program": "dft", "known_error": "On oxides and halides in our tests, it missed measured formation enthalpies by 0.07 eV per atom and volumes by 1% on average. Its competing phases and elements may have used any of our builds. Put on one zero, their energies agreed within 0.13 meV per atom in nine of ten, but about one magnetic run in fifty ended in another state."}, "notes": ["The hull is built from a list of measured and predicted phases of these elements, in the same method. Most of those were relaxed by a learned potential and then loosely by DFT, which in a few left the potential's cell as it was.", "In our tests the cohesive energies of 22 transition metals missed by 0.4 eV per atom on average, and a compound carries its elements' errors in proportion.", "The states at the Fermi level are averaged over about 0.1 eV.", "A label such as F1 counts that element's sites, in the structure's order.", "The formation energy is relative to bcc K, fcc Ag and F₂ molecules.", "Our list of phases has no other structure of this formula, so none was compared."], "caution": "Some of these results are doubtful; see the notes after them.", "values": {"formation_energy_eV_per_atom": -2.023, "energy_above_hull_meV_per_atom": 31, "cohesive_energy_eV_per_atom": 3.34, "band_gap_eV": 0.0, "states_at_fermi_level_per_eV_per_atom": 0.13, "unenhanced_sommerfeld_coefficient_mJ_per_K2_per_mol_of_atoms": 0.31, "density_g_per_cm3": 4.06, "volume_Å3_per_atom": 17.67, "magnetic_order": "none", "dimensions_of_bonding": 3, "is_polar": false, "nearest_neighbours_Å": {"Ag–F": 2.11, "K–F": 2.57}, "neighbours": {"K": "8 F at 2.57 to 3.03 Å [KF₈ cube]", "Ag": "4 F (1 at 2.11, 1 at 2.15 and 2 at 2.20 Å) and 1 Ag at 3.15 Å [AgF₄ square]", "F1": "2 Ag at 2.15 Å (180° apart) and 4 K at 2.88 Å", "F2": "1 Ag at 2.11 Å and 3 K at 2.57 Å", "F3": "2 Ag at 2.20 Å (174° apart) and 3 K (1 at 2.73, 1 at 2.79 and 1 at 3.03 Å)"}, "shortest_distances_of_other_pairs_Å": {"K–Ag": 3.57, "K–K": 3.72}, "lowest_mixture_of_other_formulas": [{"formula": "K2AgF4", "space_group": "P2_1/c", "share_of_atoms": 0.467, "formation_energy_eV_per_atom": -2.307, "structure_is_from": "the Materials Project"}, {"formula": "KAgF3", "space_group": "Pnma", "share_of_atoms": 0.333, "formation_energy_eV_per_atom": -2.045, "structure_is_from": "the Materials Project"}, {"formula": "KAg4F4", "space_group": "I4/m", "share_of_atoms": 0.2, "formation_energy_eV_per_atom": -1.479, "structure_is_from": "our own calculations"}], "energy_above_that_mixture_meV_per_atom": 31}, "structure": {"cell": {"a": 14.227, "b": 4.387, "c": 5.754, "beta": 117.66}, "sites": [["K", "4i", 0.3774, 0, 0.6794], ["Ag", "4i", 0.0921, 0, 0.7904], ["F", "2a", 0, 0, 0], ["F", "4i", 0.1817, 0, 0.5838], ["F", "4i", 0.4127, 0, 0.1988]], "relaxed_in": "r²SCAN", "before_relaxation": {"source": "a calculated one from the Alexandria database", "space_group": "C2/m", "cell": {"a": 13.706, "b": 4.428, "c": 6.345, "beta": 116.57}, "sites": [["K", "4i", 0.3739, 0, 0.7023], ["Ag", "4i", 0.091, 0, 0.789], ["F", "2a", 0, 0, 0], ["F", "4i", 0.1629, 0, 0.548], ["F", "4i", 0.4069, 0, 0.1788]]}}, "notes_on_the_results": {"notes": ["DFT reaches this structure both by itself and after a learned potential has taken the relaxation's first steps. No distortion of lower symmetry was looked for, except any that an order of spins or orbitals brings, so the crystal may be unstable against one.", "Through its 4 F, Ag shares corners with 3 Ag (Ag–F–Ag 174 to 180°). That count leaves out K.", "No lower state came from starting with parallel or opposed spins. The relaxation ended with a net 0.10 μB in its cell of 9 atoms, which counts as only a trace, so the final run had no spin.", "By the formula's charges, there are holes on its Ag or its anions, which r²SCAN may spread too far. So the real crystal may have moments or a gap, as most other salts with such holes do in our calculations."]}, "run_times": {"relaxation_and_ground_state": ["The learned potential PET-MAD, first guess at the structure, which DFT may not use (9 atoms): 13 s on 4 vCPUs (AMD EPYC).", "r²SCAN single point, 10 runs (9 atoms): from 7 s (192 k-points, light settings) to 50 s (200 k-points, spin-polarised, light settings) on 4 vCPUs (Intel Xeon), summing to 3.4 min.", "r²SCAN single point, 9 runs: from 6 s (9 atoms, 576 k-points) to 18 s (18 atoms, 96 k-points, spin-polarised, light settings) on 16 vCPUs, summing to 1.7 min.", "r²SCAN relaxation, 6 runs (9 atoms): from 9 s (243 k-points, 2 steps) to 45 s (243 k-points, spin-polarised, 7 steps) on 16 vCPUs, summing to 2.0 min.", "r²SCAN single point with band energies (9 atoms, 315 k-points, bands at 396 k-points): 17 s on 16 vCPUs (Intel Xeon).", "Together these used 78 vCPU-minutes."]}}